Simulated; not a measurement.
{"formula": "Fe3Co", "space_group": "Imma", "property": "plasma frequency and Fermi velocity", "method": {"name": "r²SCAN", "program": "The DFT code and BoltzTraP2 26.3.1", "known_error": "In our tests on 28 metals, its plasma frequencies missed the measured ones by 13% in the median and were mostly too high, most of all in the magnets Fe and FeSn, at 1.7 and 2.6 times the measured."}, "notes": ["BoltzTraP2 interpolated the bands from 2452 irreducible k-points. The sums over the Fermi surface are at 300 K, without spin–orbit coupling. The plasma frequency is Drude's, unscreened. All electrons are taken to have one mean free path λ, which isn't calculated. Correlations that make electrons heavier are left out.", "These are the figures of the magnetic order that is given, and can change much with that order.", "The remaining notes are on the crystal's structure and ground state.", "r²SCAN puts the magnetic metals Cr, Fe and Co too low in energy beside many of their compounds, so one that has been made can seem unstable, most of all where that element is among its competing phases.", "r²SCAN can give a metal moments that are too large, or that the real one lacks, and can choose the wrong order."], "caution": "The crystal's structure or ground state is in some doubt; see the notes after the results.", "structure": {"cell": {"a": 2.831, "b": 4.024, "c": 16.12}, "sites": [["Fe", "4e", 0, 0.25, 0.0622], ["Fe", "4e", 0, 0.25, 0.3128], ["Fe", "4e", 0, 0.25, 0.5647], ["Co", "4e", 0, 0.25, 0.8114]], "relaxed_in": "r²SCAN", "starting_structure": "a calculated one from the Alexandria database"}, "values": {"plasma_frequency_eV": 6.13, "rms_fermi_velocity_1e5_m_per_s": 7.15, "resistivity_times_mean_free_path_1e-16_ohm_m2": 11.0, "lowest_plasma_frequency_eV": 6.06, "highest_plasma_frequency_eV": 6.24, "resistivity_times_mean_free_path_along_best_axis_1e-16_ohm_m2": 9.83, "resistivity_times_mean_free_path_along_worst_axis_1e-16_ohm_m2": 12.1, "spin_polarisation_of_current_percent": 68}, "ground_state": {"method": "r²SCAN", "program": "dft", "energy_above_hull_meV_per_atom": 27, "magnetic_order": "ferromagnetic"}, "notes_on_the_results": {"notes": ["The plasma frequency is 6.24 eV along a, 6.09 along c and 6.06 along b, with a root mean square of 6.13.", "The resistivity times λ is 9.83 × 10⁻¹⁶ Ω m² along a, 11.3 along b and 12.1 along c, with a harmonic mean of 11.0.", "The mean plasma frequency is 5.62 eV for the majority spin and 2.45 eV for the minority spin, which add in squares. In these sums the two spins have 0.13 and 0.19 states per eV and atom, with root-mean-square velocities of 10.4 and 3.68 × 10⁵ m/s. With one relaxation time, the current's spin polarisation is 68%, in favour of the majority spin.", "The remaining notes are on the crystal's structure and ground state.", "Another structure of this formula, one from the Materials Project in space group P4/mmm, lies 22 meV per atom below the crystal."]}, "run_times": {"this_property": ["r²SCAN single point with band energies, 14 runs (8 atoms, 960 k-points, spin-polarised): from 16 s (bands at 409 k-points) to 33 s (bands at 320 k-points) on 16 vCPUs (AMD EPYC), summing to 5.2 min.", "BoltzTraP2, band interpolation and Boltzmann transport, 4 runs (8 atoms): from 35 s (15 bands, 142 irreducible k-points) to 78 s (15 bands, 2,452 irreducible k-points) on 4 vCPUs (AMD EPYC), summing to 3.4 min.", "Together these used 96 vCPU-minutes."]}}